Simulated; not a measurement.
{"material": "amorphous Ho₀.₆Ge₀.₄O₁.₇ on 4H-SiC", "family": "amorphous insulators on GaN and silicon carbide", "design": {"channel": "4H-SiC", "host": "Ho", "guest": "Ge", "share": 0.4, "nitrogen": 0}, "what": "one periodic stack of amorphous Ho₀.₆Ge₀.₄O₁.₇ and 4H-SiC(0001), with two interfaces", "formula": "Ho22C120Ge15H24O75Si120", "method": "Quenched from the melt with the learned potential PET-MAD, and partly relaxed in r²SCAN (our DFT code) with the channel's inner planes held. The barriers use this stack's line-up, HSE06 edges for the channel, and dielectric-dependent PBE0 edges for the vibrating glass. The channel is two mirrored halves, whose backs are capped with hydrogen and face each other across a gap.", "check_against_measurements": {"summary": "Barriers for holes were compared with 18 photoemission values from three groups, mostly of simple oxides on GaN. A change of insulator within one group's values was 0.63 eV off, against 1.03 eV for predicting no change, but among the metal oxides alone it was hardly better than predicting no change. Barriers for electrons failed the same check (1.6 eV off, no better than no change), and oxynitrides, the interface's own dipole and the other properties are unchecked.", "properties": {"barrier for holes": {"bar": "missed, with an error in a change of 0.63 eV, where 0.5 was allowed and predicting no change gives 1.03", "least_change_taken_as_resolved": "0.65 eV"}}, "failed": {"barrier for electrons": "an error in a change of 1.63 eV, against a bar of 0.50 and 1.60 for predicting no change"}}, "known_limit": "Against 12 measured cases on GaN and SiC, ten of this method's conduction edges were within about 0.8 eV, as often high as low. MgO's was about 3 eV too low, and that of an oxide of Al and Ti 1.5 eV too high. So a change in the barrier for electrons between insulators was no better than predicting none. Where our DFT code holds a lanthanide's 4f shell in the core, it uses pslibrary's PAW files with an added f projector. That projector was set by agreement with VASP, so a repeat in VASP isn't wholly independent.", "caveats": ["The learned potential treated Ho as Y. DFT has Ho with its 4f shell in the core, so the edges leave out any 4f levels.", "By our own rule, a cell is partly crystallised if its cations' strongest Bragg peak is over half a perfect crystal's. Glassy ones have 0.15 to 0.4 of it, and some lie between.", "The hybrid's gaps of these glasses can miss those of real films by about 2 eV either way. Silica's is 9.9 eV against a measured 8.9 (Afanas'ev and Stesmans, 2000), and MgO's barriers on GaN are 2.3 eV for holes and 0.1 for electrons, against a measured 1.2 and 2.8 (Supardan and colleagues, 2019)."], "quench_ps": 13.8, "partly_crystallised": false, "strongest_bragg_peak_of_the_cations": 0.341, "barriers_ev": {"electrons": -0.15, "holes": 2.668}, "r2scan_gap_at_one_k_point_ev": 1.824, "largest_force_left_ev_angstrom": 0.112, "structure_from_learned_potential": {"lattice_angstrom": [[9.228, 5.328, 0.0], [-9.228, 5.328, 0.0], [0.0, 0.0, 44.865]], "sites_fractional": [["Si", 0.0025, 0.5014, 0.6116], ["Si", 0.1701, 0.8327, 0.6105], ["Si", 0.9976, 0.0052, 0.6112], ["Si", 0.1707, 0.3377, 0.6109], ["Si", 0.3393, 0.676, 0.611], ["Si", 0.3342, 0.1678, 0.6093], ["Si", 0.5013, 0.5015, 0.6089], ["Si", 0.6662, 0.8368, 0.6109], ["Si", 0.5052, 0.0046, 0.6108], ["Si", 0.6682, 0.3389, 0.6093], ["Si", 0.8379, 0.6725, 0.6117], ["Si", 0.8362, 0.1682, 0.6114], ["C", 0.1694, 0.6671, 0.5965], ["C", 0.3368, 0.0022, 0.5971], ["C", 0.1665, 0.169, 0.5969], ["C", 0.3356, 0.5054, 0.597], ["C", 0.5033, 0.8383, 0.5963], ["C", 0.4994, 0.3351, 0.5954], ["C", 0.6684, 0.6698, 0.5975], ["C", 0.8324, 0.0013, 0.5968], ["C", 0.6708, 0.1708, 0.5969], ["C", 0.8374, 0.5057, 0.597], ["C", 0.0036, 0.8395, 0.5976], ["C", 0.0024, 0.334, 0.5975], ["Si", 0.167, 0.6664, 0.5548], ["Si", 0.334, 0.0002, 0.5548], ["Si", 0.1661, 0.1667, 0.5547], ["Si", 0.3332, 0.501, 0.5547], ["Si", 0.5004, 0.8341, 0.5545], ["Si", 0.4998, 0.3335, 0.554], ["Si", 0.6671, 0.6672, 0.5549], ["Si", 0.833, 0.0002, 0.5547], ["Si", 0.6676, 0.1671, 0.5548], ["Si", 0.8345, 0.5015, 0.555], ["Si", 0.0006, 0.8344, 0.5551], ["Si", 0.0003, 0.3333, 0.5551], ["C", 0.1667, 0.5, 0.5408], ["C", 0.3333, 0.8333, 0.5408], ["C", 0.1667, 1.0, 0.5408], ["C", 0.3333, 0.3333, 0.5408], ["C", 0.5, 0.6667, 0.5408], ["C", 0.5, 0.1667, 0.5408], ["C", 0.6667, 0.5, 0.5408], ["C", 0.8333, 0.8333, 0.5408], ["C", 0.6667, 1.0, 0.5408], ["C", 0.8333, 0.3333, 0.5408], ["C", 0.0, 0.6667, 0.5408], ["C", 0.0, 0.1667, 0.5408], ["Si", 0.1667, 0.5, 0.4986], ["Si", 0.3333, 0.8333, 0.4986], ["Si", 0.1667, 1.0, 0.4986], ["Si", 0.3333, 0.3333, 0.4986], ["Si", 0.5, 0.6667, 0.4986], ["Si", 0.5, 0.1667, 0.4986], ["Si", 0.6667, 0.5, 0.4986], ["Si", 0.8333, 0.8333, 0.4986], ["Si", 0.6667, 1.0, 0.4986], ["Si", 0.8333, 0.3333, 0.4986], ["Si", 0.0, 0.6667, 0.4986], ["Si", 0.0, 0.1667, 0.4986], ["C", 0.1667, 0.6667, 0.4845], ["C", 0.3333, 0.0, 0.4845], ["C", 0.1667, 0.1667, 0.4845], ["C", 0.3333, 0.5, 0.4845], ["C", 0.5, 0.8333, 0.4845], ["C", 0.5, 0.3333, 0.4845], ["C", 0.6667, 0.6667, 0.4845], ["C", 0.8333, 0.0, 0.4845], ["C", 0.6667, 0.1667, 0.4845], ["C", 0.8333, 0.5, 0.4845], ["C", 0.0, 0.8333, 0.4845], ["C", 0.0, 0.3333, 0.4845], ["Si", 0.1667, 0.6667, 0.4424], ["Si", 0.3333, 0.0, 0.4424], ["Si", 0.1667, 0.1667, 0.4424], ["Si", 0.3333, 0.5, 0.4424], ["Si", 0.5, 0.8333, 0.4424], ["Si", 0.5, 0.3333, 0.4424], ["Si", 0.6667, 0.6667, 0.4424], ["Si", 0.8333, 0.0, 0.4424], ["Si", 0.6667, 0.1667, 0.4424], ["Si", 0.8333, 0.5, 0.4424], ["Si", 0.0, 0.8333, 0.4424], ["Si", 0.0, 0.3333, 0.4424], ["C", 1.0, 0.5, 0.4285], ["C", 0.1667, 0.8333, 0.4285], ["C", 0.0, 0.0, 0.4285], ["C", 0.1667, 0.3333, 0.4285], ["C", 0.3333, 0.6667, 0.4285], ["C", 0.3333, 0.1667, 0.4285], ["C", 0.5, 0.5, 0.4285], ["C", 0.6667, 0.8333, 0.4285], ["C", 0.5, 1.0, 0.4285], ["C", 0.6667, 0.3333, 0.4285], ["C", 0.8333, 0.6667, 0.4285], ["C", 0.8333, 0.1667, 0.4285], ["Si", 1.0, 0.5, 0.3863], ["Si", 0.1667, 0.8333, 0.3863], ["Si", 0.0, 0.0, 0.3863], ["Si", 0.1667, 0.3333, 0.3863], ["Si", 0.3333, 0.6667, 0.3863], ["Si", 0.3333, 0.1667, 0.3863], ["Si", 0.5, 0.5, 0.3863], ["Si", 0.6667, 0.8333, 0.3863], ["Si", 0.5, 1.0, 0.3863], ["Si", 0.6667, 0.3333, 0.3863], ["Si", 0.8333, 0.6667, 0.3863], ["Si", 0.8333, 0.1667, 0.3863], ["C", 0.1667, 0.6667, 0.3723], ["C", 0.3333, 0.0, 0.3723], ["C", 0.1667, 0.1667, 0.3723], ["C", 0.3333, 0.5, 0.3723], ["C", 0.5, 0.8333, 0.3723], ["C", 0.5, 0.3333, 0.3723], ["C", 0.6667, 0.6667, 0.3723], ["C", 0.8333, 0.0, 0.3723], ["C", 0.6667, 0.1667, 0.3723], ["C", 0.8333, 0.5, 0.3723], ["C", 0.0, 0.8333, 0.3723], ["C", 0.0, 0.3333, 0.3723], ["H", 0.1667, 0.6667, 0.3484], ["H", 0.3333, 0.0, 0.3484], ["H", 0.1667, 0.1667, 0.3484], ["H", 0.3333, 0.5, 0.3484], ["H", 0.5, 0.8333, 0.3484], ["H", 0.5, 0.3333, 0.3484], ["H", 0.6667, 0.6667, 0.3484], ["H", 0.8333, 0.0, 0.3484], ["H", 0.6667, 0.1667, 0.3484], ["H", 0.8333, 0.5, 0.3484], ["H", 0.0, 0.8333, 0.3484], ["H", 0.0, 0.3333, 0.3484], ["Si", 0.0008, 0.5038, 0.0012], ["Si", 0.167, 0.8366, 0.9982], ["Si", 0.9996, 0.9991, 0.9978], ["Si", 0.1627, 0.3327, 0.9992], ["Si", 0.3332, 0.6704, 0.9991], ["Si", 0.3344, 0.168, 0.9982], ["Si", 0.4957, 0.5039, 0.9968], ["Si", 0.6696, 0.8385, 0.9988], ["Si", 0.5046, 0.0013, 0.9994], ["Si", 0.6668, 0.3355, 0.0], ["Si", 0.8297, 0.6647, 0.9996], ["Si", 0.8341, 0.1713, 0.002], ["C", 0.1669, 0.6708, 0.0133], ["C", 0.3351, 0.0017, 0.0127], ["C", 0.1663, 0.1658, 0.0127], ["C", 0.3308, 0.5008, 0.013], ["C", 0.5024, 0.8349, 0.0138], ["C", 0.4997, 0.3374, 0.012], ["C", 0.6637, 0.6682, 0.0126], ["C", 0.8356, 0.0034, 0.0132], ["C", 0.6668, 0.1694, 0.0146], ["C", 0.8323, 0.5006, 0.0146], ["C", 0.9991, 0.8337, 0.013], ["C", 0.0003, 0.3364, 0.0148], ["Si", 0.1669, 0.6678, 0.0558], ["Si", 0.3334, 0.0002, 0.0553], ["Si", 0.1666, 0.1661, 0.0553], ["Si", 0.3333, 0.5002, 0.0553], ["Si", 0.5006, 0.8334, 0.0558], ["Si", 0.4997, 0.3344, 0.0552], ["Si", 0.6653, 0.6666, 0.0553], ["Si", 0.8338, 0.0002, 0.0558], ["Si", 0.6664, 0.1671, 0.0564], ["Si", 0.833, 0.5001, 0.0563], ["Si", 0.0002, 0.8337, 0.0554], ["Si", 0.0004, 0.334, 0.0565], ["C", 0.1667, 0.5, 0.07], ["C", 0.3333, 0.8333, 0.07], ["C", 0.1667, 1.0, 0.07], ["C", 0.3333, 0.3333, 0.07], ["C", 0.5, 0.6667, 0.07], ["C", 0.5, 0.1667, 0.07], ["C", 0.6667, 0.5, 0.07], ["C", 0.8333, 0.8333, 0.07], ["C", 0.6667, 1.0, 0.07], ["C", 0.8333, 0.3333, 0.07], ["C", 0.0, 0.6667, 0.07], ["C", 0.0, 0.1667, 0.07], ["Si", 0.1667, 0.5, 0.1122], ["Si", 0.3333, 0.8333, 0.1122], ["Si", 0.1667, 1.0, 0.1122], ["Si", 0.3333, 0.3333, 0.1122], ["Si", 0.5, 0.6667, 0.1122], ["Si", 0.5, 0.1667, 0.1122], ["Si", 0.6667, 0.5, 0.1122], ["Si", 0.8333, 0.8333, 0.1122], ["Si", 0.6667, 1.0, 0.1122], ["Si", 0.8333, 0.3333, 0.1122], ["Si", 0.0, 0.6667, 0.1122], ["Si", 0.0, 0.1667, 0.1122], ["C", 0.1667, 0.6667, 0.1263], ["C", 0.3333, 0.0, 0.1263], ["C", 0.1667, 0.1667, 0.1263], ["C", 0.3333, 0.5, 0.1263], ["C", 0.5, 0.8333, 0.1263], ["C", 0.5, 0.3333, 0.1263], ["C", 0.6667, 0.6667, 0.1263], ["C", 0.8333, 0.0, 0.1263], ["C", 0.6667, 0.1667, 0.1263], ["C", 0.8333, 0.5, 0.1263], ["C", 0.0, 0.8333, 0.1263], ["C", 0.0, 0.3333, 0.1263], ["Si", 0.1667, 0.6667, 0.1684], ["Si", 0.3333, 0.0, 0.1684], ["Si", 0.1667, 0.1667, 0.1684], ["Si", 0.3333, 0.5, 0.1684], ["Si", 0.5, 0.8333, 0.1684], ["Si", 0.5, 0.3333, 0.1684], ["Si", 0.6667, 0.6667, 0.1684], ["Si", 0.8333, 0.0, 0.1684], ["Si", 0.6667, 0.1667, 0.1684], ["Si", 0.8333, 0.5, 0.1684], ["Si", 0.0, 0.8333, 0.1684], ["Si", 0.0, 0.3333, 0.1684], ["C", 1.0, 0.5, 0.1823], ["C", 0.1667, 0.8333, 0.1823], ["C", 0.0, 0.0, 0.1823], ["C", 0.1667, 0.3333, 0.1823], ["C", 0.3333, 0.6667, 0.1823], ["C", 0.3333, 0.1667, 0.1823], ["C", 0.5, 0.5, 0.1823], ["C", 0.6667, 0.8333, 0.1823], ["C", 0.5, 1.0, 0.1823], ["C", 0.6667, 0.3333, 0.1823], ["C", 0.8333, 0.6667, 0.1823], ["C", 0.8333, 0.1667, 0.1823], ["Si", 1.0, 0.5, 0.2245], ["Si", 0.1667, 0.8333, 0.2245], ["Si", 0.0, 0.0, 0.2245], ["Si", 0.1667, 0.3333, 0.2245], ["Si", 0.3333, 0.6667, 0.2245], ["Si", 0.3333, 0.1667, 0.2245], ["Si", 0.5, 0.5, 0.2245], ["Si", 0.6667, 0.8333, 0.2245], ["Si", 0.5, 1.0, 0.2245], ["Si", 0.6667, 0.3333, 0.2245], ["Si", 0.8333, 0.6667, 0.2245], ["Si", 0.8333, 0.1667, 0.2245], ["C", 0.1667, 0.6667, 0.2385], ["C", 0.3333, 0.0, 0.2385], ["C", 0.1667, 0.1667, 0.2385], ["C", 0.3333, 0.5, 0.2385], ["C", 0.5, 0.8333, 0.2385], ["C", 0.5, 0.3333, 0.2385], ["C", 0.6667, 0.6667, 0.2385], ["C", 0.8333, 0.0, 0.2385], ["C", 0.6667, 0.1667, 0.2385], ["C", 0.8333, 0.5, 0.2385], ["C", 0.0, 0.8333, 0.2385], ["C", 0.0, 0.3333, 0.2385], ["H", 0.1667, 0.6667, 0.2624], ["H", 0.3333, 0.0, 0.2624], ["H", 0.1667, 0.1667, 0.2624], ["H", 0.3333, 0.5, 0.2624], ["H", 0.5, 0.8333, 0.2624], ["H", 0.5, 0.3333, 0.2624], ["H", 0.6667, 0.6667, 0.2624], ["H", 0.8333, 0.0, 0.2624], ["H", 0.6667, 0.1667, 0.2624], ["H", 0.8333, 0.5, 0.2624], ["H", 0.0, 0.8333, 0.2624], ["H", 0.0, 0.3333, 0.2624], ["O", 0.0631, 0.0563, 0.7631], ["O", 0.0502, 0.9511, 0.8485], ["Ge", 0.6487, 0.3126, 0.7998], ["Ge", 0.853, 0.0335, 0.6777], ["O", 0.5512, 0.5833, 0.7403], ["Ge", 0.8397, 0.3461, 0.949], ["O", 0.148, 0.3203, 0.9633], ["Ho", 0.4482, 0.2075, 0.865], ["O", 0.7548, 0.79, 0.7943], ["O", 0.2475, 0.5092, 0.7156], ["O", 0.3311, 0.1752, 0.6461], ["Ho", 0.1692, 0.2514, 0.7326], ["O", 0.6807, 0.2934, 0.7615], ["O", 0.8379, 0.1608, 0.6485], ["O", 0.2092, 0.0185, 0.7083], ["O", 0.9919, 0.4963, 0.9642], ["O", 0.9839, 0.0141, 0.6486], ["O", 0.3425, 0.2848, 0.7643], ["O", 0.4791, 0.5072, 0.9595], ["Ho", 0.5267, 0.6004, 0.796], ["O", 0.5802, 0.6275, 0.8481], ["O", 0.959, 0.9508, 0.9], ["O", 0.1037, 0.2352, 0.8914], ["O", 0.8262, 0.3904, 0.816], ["O", 0.5102, 0.0946, 0.8943], ["Ge", 0.3407, 0.3288, 0.663], ["O", 0.2918, 0.5297, 0.9075], ["Ge", 0.3587, 0.0026, 0.7192], ["Ge", 0.8441, 0.1928, 0.8297], ["Ho", 0.8876, 0.4528, 0.8722], ["O", 0.9862, 0.9864, 0.9608], ["O", 0.5181, 0.1658, 0.71], ["O", 0.8396, 0.6915, 0.6478], ["Ge", 0.8794, 0.5491, 0.7188], ["O", 0.0512, 0.3281, 0.7648], ["O", 0.5373, 0.8537, 0.814], ["O", 0.2598, 0.0931, 0.9], ["Ho", 0.666, 0.6526, 0.6795], ["Ho", 0.5368, 0.362, 0.7379], ["O", 0.1381, 0.5482, 0.8642], ["O", 0.8832, 0.3865, 0.7138], ["O", 0.3681, 0.3403, 0.7005], ["Ho", 0.802, 0.8343, 0.8636], ["O", 0.1104, 0.5936, 0.7919], ["Ge", 0.203, 0.6335, 0.9], ["Ge", 0.1209, 0.0885, 0.8783], ["O", 0.7353, 0.9638, 0.757], ["O", 0.3634, 0.8043, 0.9036], ["Ho", 0.1715, 0.6119, 0.6802], ["Ho", 0.2476, 0.4152, 0.861], ["Ge", 0.6093, 0.5283, 0.8767], ["Ho", 0.9724, 0.7828, 0.933], ["Ho", 0.8745, 0.8703, 0.7488], ["O", 0.3588, 0.7011, 0.6477], ["Ho", 0.8234, 0.201, 0.7475], ["Ho", 0.7041, 0.2417, 0.6788], ["Ge", 0.4198, 0.6311, 0.7296], ["O", 0.0323, 0.3151, 0.8274], ["Ho", 0.3255, 0.8156, 0.7914], ["O", 0.8457, 0.8684, 0.6972], ["Ge", 0.5134, 0.8705, 0.6736], ["O", 0.3381, 0.6836, 0.9633], ["O", 0.8363, 0.1862, 0.9645], ["O", 0.8551, 0.3253, 0.9119], ["O", 0.3482, 0.9731, 0.7579], ["O", 0.9482, 0.6711, 0.8457], ["O", 0.3393, 0.1705, 0.9612], ["O", 0.6807, 0.0159, 0.6922], ["O", 0.2497, 0.2053, 0.8442], ["O", 0.8222, 0.6536, 0.9638], ["O", 0.3024, 0.8922, 0.8436], ["Ge", 0.7119, 0.9392, 0.7971], ["O", 0.6726, 0.8909, 0.8958], ["O", 0.364, 0.8584, 0.6979], ["O", 0.827, 0.0122, 0.8313], ["O", 0.2952, 0.4867, 0.8104], ["O", 0.5192, 0.0073, 0.6475], ["O", 0.4095, 0.7036, 0.7635], ["O", 0.9615, 0.1568, 0.7062], ["O", 0.6631, 0.4117, 0.8618], ["O", 0.4848, 0.1795, 0.8149], ["O", 0.7095, 0.4916, 0.7018], ["O", 0.7457, 0.19, 0.8597], ["Ho", 0.9067, 0.6135, 0.7969], ["O", 0.5138, 0.7267, 0.6964], ["Ho", 0.0528, 0.8761, 0.676], ["Ho", 0.5369, 0.9478, 0.869], ["O", 0.6594, 0.8405, 0.6482], ["O", 0.7501, 0.1348, 0.7954], ["O", 0.1934, 0.3432, 0.648], ["O", 0.4351, 0.3996, 0.889], ["O", 0.659, 0.3409, 0.6447], ["Ho", 0.2958, 0.3188, 0.9333], ["Ge", 0.1167, 0.8308, 0.8406], ["Ge", 0.1228, 0.4373, 0.7965], ["O", 0.0493, 0.6514, 0.9063], ["O", 0.6798, 0.3341, 0.9629], ["O", 0.1172, 0.8467, 0.8005], ["O", 0.4932, 0.4895, 0.6465], ["O", 0.8832, 0.6534, 0.7497], ["O", 0.1672, 0.8457, 0.9611], ["Ho", 0.8454, 0.0328, 0.9316], ["O", 0.6448, 0.4774, 0.7929], ["O", 0.519, 0.0053, 0.9634], ["O", 0.0101, 0.4945, 0.6473], ["Ho", 0.2374, 0.106, 0.7952], ["Ho", 0.3677, 0.0024, 0.9335], ["Ho", 0.4959, 0.7065, 0.9333], ["O", 0.0281, 0.6818, 0.6995], ["O", 0.6811, 0.8532, 0.9615], ["O", 0.7482, 0.6589, 0.8981], ["O", 0.1732, 0.8222, 0.6463]]}, "structure_after_r2scan": {"lattice_angstrom": [[9.228, 5.328, 0.0], [-9.228, 5.328, 0.0], [0.0, 0.0, 44.865]], "sites_fractional": [["Si", 0.0009, 0.4978, 0.6119], ["Si", 0.1691, 0.8294, 0.611], ["Si", 0.9963, 0.0014, 0.6117], ["Si", 0.1686, 0.3344, 0.6112], ["Si", 0.3379, 0.6724, 0.6111], ["Si", 0.3325, 0.1643, 0.6097], ["Si", 0.4987, 0.4971, 0.6093], ["Si", 0.6648, 0.8329, 0.6111], ["Si", 0.5033, 0.0009, 0.6115], ["Si", 0.6668, 0.3353, 0.6104], ["Si", 0.8362, 0.6682, 0.6118], ["Si", 0.8345, 0.1643, 0.6121], ["C", 0.1682, 0.6642, 0.5968], ["C", 0.3354, 0.9992, 0.5976], ["C", 0.165, 0.1659, 0.5973], ["C", 0.334, 0.5023, 0.5973], ["C", 0.5021, 0.8354, 0.5966], ["C", 0.4985, 0.3319, 0.5959], ["C", 0.6665, 0.6661, 0.5979], ["C", 0.8312, 0.9981, 0.5972], ["C", 0.6692, 0.1675, 0.5976], ["C", 0.8356, 0.5019, 0.5974], ["C", 0.0025, 0.8362, 0.598], ["C", 0.0004, 0.3305, 0.5978], ["Si", 0.1668, 0.6659, 0.5549], ["Si", 0.3339, 0.9998, 0.5549], ["Si", 0.1657, 0.1661, 0.5548], ["Si", 0.3329, 0.5005, 0.5548], ["Si", 0.5003, 0.8338, 0.5546], ["Si", 0.4997, 0.333, 0.5542], ["Si", 0.6666, 0.6665, 0.555], ["Si", 0.8328, 0.9996, 0.5549], ["Si", 0.6674, 0.1666, 0.5551], ["Si", 0.8342, 0.5007, 0.5551], ["Si", 0.0005, 0.834, 0.5553], ["Si", 0.9999, 0.3325, 0.5552], ["C", 0.1667, 0.5, 0.5408], ["C", 0.3333, 0.8333, 0.5408], ["C", 0.1667, 1.0, 0.5408], ["C", 0.3333, 0.3333, 0.5408], ["C", 0.5, 0.6667, 0.5408], ["C", 0.5, 0.1667, 0.5408], ["C", 0.6667, 0.5, 0.5408], ["C", 0.8333, 0.8333, 0.5408], ["C", 0.6667, 1.0, 0.5408], ["C", 0.8333, 0.3333, 0.5408], ["C", 0.0, 0.6667, 0.5408], ["C", 0.0, 0.1667, 0.5408], ["Si", 0.1667, 0.5, 0.4986], ["Si", 0.3333, 0.8333, 0.4986], ["Si", 0.1667, 1.0, 0.4986], ["Si", 0.3333, 0.3333, 0.4986], ["Si", 0.5, 0.6667, 0.4986], ["Si", 0.5, 0.1667, 0.4986], ["Si", 0.6667, 0.5, 0.4986], ["Si", 0.8333, 0.8333, 0.4986], ["Si", 0.6667, 1.0, 0.4986], ["Si", 0.8333, 0.3333, 0.4986], ["Si", 0.0, 0.6667, 0.4986], ["Si", 0.0, 0.1667, 0.4986], ["C", 0.1667, 0.6667, 0.4845], ["C", 0.3333, 0.0, 0.4845], ["C", 0.1667, 0.1667, 0.4845], ["C", 0.3333, 0.5, 0.4845], ["C", 0.5, 0.8333, 0.4845], ["C", 0.5, 0.3333, 0.4845], ["C", 0.6667, 0.6667, 0.4845], ["C", 0.8333, 0.0, 0.4845], ["C", 0.6667, 0.1667, 0.4845], ["C", 0.8333, 0.5, 0.4845], ["C", 0.0, 0.8333, 0.4845], ["C", 0.0, 0.3333, 0.4845], ["Si", 0.1667, 0.6667, 0.4424], ["Si", 0.3333, 0.0, 0.4424], ["Si", 0.1667, 0.1667, 0.4424], ["Si", 0.3333, 0.5, 0.4424], ["Si", 0.5, 0.8333, 0.4424], ["Si", 0.5, 0.3333, 0.4424], ["Si", 0.6667, 0.6667, 0.4424], ["Si", 0.8333, 0.0, 0.4424], ["Si", 0.6667, 0.1667, 0.4424], ["Si", 0.8333, 0.5, 0.4424], ["Si", 0.0, 0.8333, 0.4424], ["Si", 0.0, 0.3333, 0.4424], ["C", 1.0, 0.5, 0.4285], ["C", 0.1667, 0.8333, 0.4285], ["C", 0.0, 0.0, 0.4285], ["C", 0.1667, 0.3333, 0.4285], ["C", 0.3333, 0.6667, 0.4285], ["C", 0.3333, 0.1667, 0.4285], ["C", 0.5, 0.5, 0.4285], ["C", 0.6667, 0.8333, 0.4285], ["C", 0.5, 1.0, 0.4285], ["C", 0.6667, 0.3333, 0.4285], ["C", 0.8333, 0.6667, 0.4285], ["C", 0.8333, 0.1667, 0.4285], ["Si", 1.0, 0.5, 0.3863], ["Si", 0.1667, 0.8333, 0.3863], ["Si", 0.0, 0.0, 0.3863], ["Si", 0.1667, 0.3333, 0.3863], ["Si", 0.3333, 0.6667, 0.3863], ["Si", 0.3333, 0.1667, 0.3863], ["Si", 0.5, 0.5, 0.3863], ["Si", 0.6667, 0.8333, 0.3863], ["Si", 0.5, 1.0, 0.3863], ["Si", 0.6667, 0.3333, 0.3863], ["Si", 0.8333, 0.6667, 0.3863], ["Si", 0.8333, 0.1667, 0.3863], ["C", 0.1667, 0.6667, 0.3723], ["C", 0.3333, 0.0, 0.3723], ["C", 0.1667, 0.1667, 0.3723], ["C", 0.3333, 0.5, 0.3723], ["C", 0.5, 0.8333, 0.3723], ["C", 0.5, 0.3333, 0.3723], ["C", 0.6667, 0.6667, 0.3723], ["C", 0.8333, 0.0, 0.3723], ["C", 0.6667, 0.1667, 0.3723], ["C", 0.8333, 0.5, 0.3723], ["C", 0.0, 0.8333, 0.3723], ["C", 0.0, 0.3333, 0.3723], ["H", 0.1667, 0.6667, 0.3484], ["H", 0.3333, 0.0, 0.3484], ["H", 0.1667, 0.1667, 0.3484], ["H", 0.3333, 0.5, 0.3484], ["H", 0.5, 0.8333, 0.3484], ["H", 0.5, 0.3333, 0.3484], ["H", 0.6667, 0.6667, 0.3484], ["H", 0.8333, 0.0, 0.3484], ["H", 0.6667, 0.1667, 0.3484], ["H", 0.8333, 0.5, 0.3484], ["H", 0.0, 0.8333, 0.3484], ["H", 0.0, 0.3333, 0.3484], ["Si", 0.9994, 0.5003, 0.0014], ["Si", 0.1646, 0.8333, 0.9987], ["Si", 0.9974, 0.9962, 0.9983], ["Si", 0.1622, 0.3303, 0.9995], ["Si", 0.332, 0.6677, 0.9996], ["Si", 0.333, 0.1646, 0.9984], ["Si", 0.4939, 0.4997, 0.9971], ["Si", 0.6664, 0.8345, 0.9994], ["Si", 0.5029, 0.9994, 0.9999], ["Si", 0.6667, 0.3332, 0.0002], ["Si", 0.8292, 0.6627, 0.9999], ["Si", 0.8328, 0.1682, 0.0025], ["C", 0.1655, 0.6679, 0.0134], ["C", 0.3332, 0.9989, 0.0129], ["C", 0.1653, 0.1634, 0.0128], ["C", 0.3299, 0.4987, 0.0133], ["C", 0.5005, 0.8328, 0.0141], ["C", 0.4989, 0.3344, 0.0119], ["C", 0.6626, 0.6651, 0.0126], ["C", 0.8333, 0.0003, 0.0134], ["C", 0.6658, 0.1671, 0.0148], ["C", 0.8318, 0.4989, 0.0147], ["C", 0.9978, 0.8315, 0.0133], ["C", 0.9995, 0.3337, 0.0149], ["Si", 0.1665, 0.6671, 0.0558], ["Si", 0.3329, 0.9996, 0.0555], ["Si", 0.1664, 0.1655, 0.0553], ["Si", 0.333, 0.4997, 0.0554], ["Si", 0.5002, 0.833, 0.0559], ["Si", 0.4997, 0.3338, 0.0552], ["Si", 0.665, 0.6659, 0.0553], ["Si", 0.8334, 0.9998, 0.0559], ["Si", 0.6662, 0.1667, 0.0564], ["Si", 0.8329, 0.4997, 0.0563], ["Si", 1.0, 0.8333, 0.0556], ["Si", 0.0003, 0.3336, 0.0565], ["C", 0.1667, 0.5, 0.07], ["C", 0.3333, 0.8333, 0.07], ["C", 0.1667, 1.0, 0.07], ["C", 0.3333, 0.3333, 0.07], ["C", 0.5, 0.6667, 0.07], ["C", 0.5, 0.1667, 0.07], ["C", 0.6667, 0.5, 0.07], ["C", 0.8333, 0.8333, 0.07], ["C", 0.6667, 1.0, 0.07], ["C", 0.8333, 0.3333, 0.07], ["C", 0.0, 0.6667, 0.07], ["C", 0.0, 0.1667, 0.07], ["Si", 0.1667, 0.5, 0.1122], ["Si", 0.3333, 0.8333, 0.1122], ["Si", 0.1667, 1.0, 0.1122], ["Si", 0.3333, 0.3333, 0.1122], ["Si", 0.5, 0.6667, 0.1122], ["Si", 0.5, 0.1667, 0.1122], ["Si", 0.6667, 0.5, 0.1122], ["Si", 0.8333, 0.8333, 0.1122], ["Si", 0.6667, 1.0, 0.1122], ["Si", 0.8333, 0.3333, 0.1122], ["Si", 0.0, 0.6667, 0.1122], ["Si", 0.0, 0.1667, 0.1122], ["C", 0.1667, 0.6667, 0.1263], ["C", 0.3333, 0.0, 0.1263], ["C", 0.1667, 0.1667, 0.1263], ["C", 0.3333, 0.5, 0.1263], ["C", 0.5, 0.8333, 0.1263], ["C", 0.5, 0.3333, 0.1263], ["C", 0.6667, 0.6667, 0.1263], ["C", 0.8333, 0.0, 0.1263], ["C", 0.6667, 0.1667, 0.1263], ["C", 0.8333, 0.5, 0.1263], ["C", 0.0, 0.8333, 0.1263], ["C", 0.0, 0.3333, 0.1263], ["Si", 0.1667, 0.6667, 0.1684], ["Si", 0.3333, 0.0, 0.1684], ["Si", 0.1667, 0.1667, 0.1684], ["Si", 0.3333, 0.5, 0.1684], ["Si", 0.5, 0.8333, 0.1684], ["Si", 0.5, 0.3333, 0.1684], ["Si", 0.6667, 0.6667, 0.1684], ["Si", 0.8333, 0.0, 0.1684], ["Si", 0.6667, 0.1667, 0.1684], ["Si", 0.8333, 0.5, 0.1684], ["Si", 0.0, 0.8333, 0.1684], ["Si", 0.0, 0.3333, 0.1684], ["C", 1.0, 0.5, 0.1823], ["C", 0.1667, 0.8333, 0.1823], ["C", 0.0, 0.0, 0.1823], ["C", 0.1667, 0.3333, 0.1823], ["C", 0.3333, 0.6667, 0.1823], ["C", 0.3333, 0.1667, 0.1823], ["C", 0.5, 0.5, 0.1823], ["C", 0.6667, 0.8333, 0.1823], ["C", 0.5, 1.0, 0.1823], ["C", 0.6667, 0.3333, 0.1823], ["C", 0.8333, 0.6667, 0.1823], ["C", 0.8333, 0.1667, 0.1823], ["Si", 1.0, 0.5, 0.2245], ["Si", 0.1667, 0.8333, 0.2245], ["Si", 0.0, 0.0, 0.2245], ["Si", 0.1667, 0.3333, 0.2245], ["Si", 0.3333, 0.6667, 0.2245], ["Si", 0.3333, 0.1667, 0.2245], ["Si", 0.5, 0.5, 0.2245], ["Si", 0.6667, 0.8333, 0.2245], ["Si", 0.5, 1.0, 0.2245], ["Si", 0.6667, 0.3333, 0.2245], ["Si", 0.8333, 0.6667, 0.2245], ["Si", 0.8333, 0.1667, 0.2245], ["C", 0.1667, 0.6667, 0.2385], ["C", 0.3333, 0.0, 0.2385], ["C", 0.1667, 0.1667, 0.2385], ["C", 0.3333, 0.5, 0.2385], ["C", 0.5, 0.8333, 0.2385], ["C", 0.5, 0.3333, 0.2385], ["C", 0.6667, 0.6667, 0.2385], ["C", 0.8333, 0.0, 0.2385], ["C", 0.6667, 0.1667, 0.2385], ["C", 0.8333, 0.5, 0.2385], ["C", 0.0, 0.8333, 0.2385], ["C", 0.0, 0.3333, 0.2385], ["H", 0.1667, 0.6667, 0.2624], ["H", 0.3333, 0.0, 0.2624], ["H", 0.1667, 0.1667, 0.2624], ["H", 0.3333, 0.5, 0.2624], ["H", 0.5, 0.8333, 0.2624], ["H", 0.5, 0.3333, 0.2624], ["H", 0.6667, 0.6667, 0.2624], ["H", 0.8333, 0.0, 0.2624], ["H", 0.6667, 0.1667, 0.2624], ["H", 0.8333, 0.5, 0.2624], ["H", 0.0, 0.8333, 0.2624], ["H", 0.0, 0.3333, 0.2624], ["O", 0.0556, 0.0355, 0.7637], ["O", 0.0366, 0.9053, 0.8551], ["Ge", 0.6348, 0.286, 0.7992], ["Ge", 0.8461, 0.0182, 0.6777], ["O", 0.5277, 0.5529, 0.7427], ["Ge", 0.8393, 0.3399, 0.949], ["O", 0.1502, 0.3171, 0.9636], ["Ho", 0.4375, 0.1905, 0.8656], ["O", 0.7457, 0.7647, 0.7921], ["O", 0.2343, 0.4937, 0.7157], ["O", 0.3273, 0.1692, 0.6467], ["Ho", 0.159, 0.2283, 0.733], ["O", 0.6645, 0.2639, 0.7613], ["O", 0.832, 0.1508, 0.6494], ["O", 0.1934, 0.9942, 0.7099], ["O", 0.9904, 0.4902, 0.9644], ["O", 0.9805, 0.0046, 0.6494], ["O", 0.3339, 0.2546, 0.7633], ["O", 0.4741, 0.499, 0.9599], ["Ho", 0.5204, 0.5796, 0.7956], ["O", 0.5851, 0.6117, 0.8471], ["O", 0.9468, 0.9426, 0.9018], ["O", 0.1043, 0.2211, 0.8924], ["O", 0.8109, 0.3606, 0.8157], ["O", 0.4985, 0.0743, 0.8938], ["Ge", 0.3344, 0.3216, 0.6632], ["O", 0.2879, 0.5134, 0.9083], ["Ge", 0.3464, 0.9822, 0.7199], ["Ge", 0.8342, 0.1657, 0.8286], ["Ho", 0.8813, 0.42, 0.8705], ["O", 0.9801, 0.9804, 0.9615], ["O", 0.5048, 0.1457, 0.7104], ["O", 0.8373, 0.6838, 0.648], ["Ge", 0.8687, 0.5308, 0.7178], ["O", 0.0392, 0.3018, 0.7651], ["O", 0.5293, 0.8281, 0.8136], ["O", 0.2535, 0.0777, 0.9017], ["Ho", 0.6619, 0.6416, 0.6784], ["Ho", 0.528, 0.3424, 0.7374], ["O", 0.1314, 0.5228, 0.8655], ["O", 0.8594, 0.3615, 0.7139], ["O", 0.3564, 0.3236, 0.7008], ["Ho", 0.7897, 0.8212, 0.8661], ["O", 0.1024, 0.5688, 0.7927], ["Ge", 0.197, 0.6157, 0.9004], ["Ge", 0.1132, 0.0676, 0.8795], ["O", 0.7344, 0.9437, 0.7562], ["O", 0.3578, 0.7867, 0.9042], ["Ho", 0.1686, 0.6011, 0.68], ["Ho", 0.2391, 0.3922, 0.8618], ["Ge", 0.6077, 0.5107, 0.8761], ["Ho", 0.9713, 0.7735, 0.9327], ["Ho", 0.8715, 0.8491, 0.7484], ["O", 0.357, 0.6948, 0.6483], ["Ho", 0.8124, 0.177, 0.7469], ["Ho", 0.6871, 0.2164, 0.6782], ["Ge", 0.4079, 0.6109, 0.7296], ["O", 0.0217, 0.2949, 0.8281], ["Ho", 0.315, 0.7898, 0.7918], ["O", 0.8388, 0.852, 0.6974], ["Ge", 0.5065, 0.8541, 0.6736], ["O", 0.3384, 0.6803, 0.9637], ["O", 0.8355, 0.1805, 0.9648], ["O", 0.8511, 0.3125, 0.9122], ["O", 0.3341, 0.9517, 0.7591], ["O", 0.9457, 0.6327, 0.8448], ["O", 0.3366, 0.1632, 0.9614], ["O", 0.6732, 0.9986, 0.693], ["O", 0.2302, 0.1693, 0.8449], ["O", 0.8244, 0.6531, 0.964], ["O", 0.2918, 0.854, 0.8437], ["Ge", 0.7039, 0.9135, 0.796], ["O", 0.66, 0.8742, 0.8967], ["O", 0.3569, 0.8409, 0.6988], ["O", 0.8234, 0.9876, 0.8297], ["O", 0.2876, 0.4608, 0.8106], ["O", 0.5159, 0.9989, 0.6486], ["O", 0.3994, 0.6868, 0.7632], ["O", 0.9532, 0.1373, 0.7069], ["O", 0.6582, 0.3872, 0.864], ["O", 0.4741, 0.1566, 0.8162], ["O", 0.6982, 0.4854, 0.7029], ["O", 0.7417, 0.1626, 0.8598], ["Ho", 0.8976, 0.5844, 0.797], ["O", 0.5076, 0.7089, 0.6969], ["Ho", 0.0436, 0.8596, 0.6757], ["Ho", 0.5216, 0.9254, 0.8693], ["O", 0.6568, 0.8329, 0.6488], ["O", 0.7384, 0.1078, 0.7947], ["O", 0.1892, 0.3393, 0.6486], ["O", 0.4291, 0.3838, 0.8876], ["O", 0.6577, 0.3353, 0.6459], ["Ho", 0.2911, 0.3081, 0.9335], ["Ge", 0.1073, 0.7987, 0.8412], ["Ge", 0.115, 0.412, 0.7966], ["O", 0.0473, 0.639, 0.9069], ["O", 0.6815, 0.3307, 0.9632], ["O", 0.1063, 0.823, 0.8014], ["O", 0.4877, 0.4826, 0.6471], ["O", 0.8766, 0.6296, 0.7502], ["O", 0.1621, 0.84, 0.9615], ["Ho", 0.8342, 0.0185, 0.9334], ["O", 0.6337, 0.4523, 0.7932], ["O", 0.5151, 0.0038, 0.9639], ["O", 0.0085, 0.4894, 0.6476], ["Ho", 0.2331, 0.0767, 0.7934], ["Ho", 0.361, 0.9893, 0.9342], ["Ho", 0.4901, 0.6925, 0.9338], ["O", 0.0198, 0.6646, 0.6993], ["O", 0.6729, 0.8445, 0.9622], ["O", 0.739, 0.6436, 0.8987], ["O", 0.1724, 0.8174, 0.6469]]}, "definitions": "The barrier for holes is the channel's valence edge less the insulator's, and that for electrons is the insulator's conduction edge less the channel's. By our own rule, the glass's valence edge passes over one filled level for every 20 anions, which in oxides usually puts it 0.2 to 0.7 eV under the highest, and with nitrogen can put it further. Its conduction edge passes over up to as many empty levels that are spread over fewer than ten atoms.", "run_times": ["r²SCAN and HSE06 on the channel's crystal in our DFT code (8 atoms): 8 s on 16 vCPUs (Intel Xeon).", "melt, quench and vibrations of the glass with PET-MAD, 6 runs (108 atoms): 1,065 to 2,475 s each on 4 vCPUs (AMD EPYC, Intel Xeon).", "r²SCAN relaxation of the glass in our DFT code, 6 runs (108 atoms): 215 to 814 s each on 16 vCPUs (Intel Xeon).", "levels of the glass in our DFT code, once with HSE06 and twice with dielectric-dependent PBE0, 6 runs (108 atoms): 336 to 1,143 s each on 16 vCPUs (AMD EPYC, Intel Xeon).", "melt and quench of the insulator on the channel with PET-MAD, 10 runs (280 atoms): 883 to 1,682 s each on 16 vCPUs (AMD EPYC, Intel Xeon).", "r²SCAN relaxation of the stack in our DFT code, 10 runs (376 atoms): 383 to 910 s each on 16 vCPUs (Intel Xeon)."]}